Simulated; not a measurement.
{"material": "CoZn₁₃ on Ge(111)", "family": "metallic compounds on silicon and germanium", "design": {"semiconductor": "Ge", "face": "(111)", "contact": "CoZn13"}, "name": "CoZn₁₃ on Ge(111)", "semiconductor": "Ge", "semiconductor_face": "(111)", "contact": "CoZn13", "contact_structure": "relaxed from COD 2310277", "contact_space_group": "C2/m", "spin": "none, so any magnetic order is left out", "terminating_element": null, "segregated_element": null, "method": "Periodic cells of alternating semiconductor and contact, each with two interfaces and its own orientation of the contact, which takes the strain. The learned potential PET-MAD chose each cell's endings and arrangement. Our DFT code then relaxed all but the semiconductor's middle in r²SCAN (PAW, 480 eV). A barrier joins r²SCAN's Fermi level to the bulk's HSE06 band edges through the electrostatic potential in that middle, with spin–orbit coupling in the valence edge. It and the interface energy are means of the cell's two interfaces. The interface energy is against the bulk semiconductor and the strained contact, whose strain energy is the learned potential's, at the chemical potentials given, which are in the middle of any range that is left free, and against the pure element for any added atoms. That with no reservoir has each cell at the potentials that favour it least, of those that the two crystals allow. A relaxation has settled once its forces are under 0.12 eV/Å and the next step promises under 0.03 eV, or once they are under 0.35 eV/Å and two steps have gained under 0.03 eV.", "check_against_measurements": {"summary": "This method failed its comparison with measurements on such contacts. Against published barriers of 12 compound contacts on Si and Ge, half of them sputtered nitrides and most with one reading, it was 0.30 eV off (root mean square). The difference between two contacts was 0.36 eV off, which is worse than the 0.26 eV of predicting none, and had the right sign in only 7 of 18 pairs that differ by 0.2 eV or more. Three of the nitrides, including the worst miss, had an amorphous layer at the interface, which the calculation lacks, but it fails without them too. SiGe and interface energies are unchecked. So these values are this method's, and aren't known to be a real contact's.", "properties": {}}, "known_limit": "In the comparison with measurements, six of the seven contacts on Ge whose electron barriers were calculated under 0.35 eV measure 0.49 to 0.60 eV. So a low calculated electron barrier on Ge, or a high one for holes, is probably not a real contact's.", "notes": ["with one cell, the barrier is that of the arrangement found, and another search could give a different one", "every interface is clean and at 0 K; the search lets the outer 3 to 4 Å of each crystal mix, which for a reactive metal can take up most or all of the contact, as that may be only 11 Å thick", "the search is short and can miss the lowest arrangement, and the barriers have no image lowering or band bending", "the k-mesh is shifted to leave out the zone's centre, so states at a band's very edge aren't sampled; a negative barrier means that the Fermi level lies in the band, and its size is rough", "VASP supplied the band edges' small steps from the k-mesh to the true extrema, and the spin–orbit shift"], "caution": "Some of these results are doubtful; see the notes after them.", "electron_barrier_eV": 0.7, "hole_barrier_eV": -0.05, "hse06_band_gap_eV": 0.65, "interface_energy_J_per_m2": 0.74, "interface_energy_with_no_reservoir_J_per_m2": 0.74, "values_are": "means over the cells", "cells_without_a_result": 0, "barrier_standard_error_eV": 0.14, "barrier_standard_error_is": "from the 0.14 eV by which such a contact's cells usually scatter", "chemical_potentials_against_the_elements_eV": {"Ge": 0.0, "Co": -0.35, "Zn": -0.03}, "cells": [{"contact_face": "(201)", "contact_strains_percent": [1.1, -6.6], "area_angstrom2": 111.6, "formula": "Co8Ge129Zn104", "electron_barrier_eV": 0.7, "hole_barrier_eV": -0.05, "interface_energy_J_per_m2": 0.74, "k_mesh": [4, 2, 1], "largest_force_eV_per_angstrom": 0.042, "relaxation_settled": true, "thickest_mixed_layer_angstrom": 0.0, "contact_atoms": 112, "contact_atoms_over_3.6_angstrom_from_the_semiconductors": 84, "structure_from_the_learned_potential": {"lattice_angstrom": [[0.0, 6.951, 0.0], [-16.053, 0.0, 0.0], [6.278, -2.81, 40.84]], "species": ["Zn", "Zn", "Zn", "Zn", "Zn", "Zn", "Zn", "Zn", "Zn", "Zn", "Zn", "Zn", "Zn", "Zn", "Zn", "Zn", "Zn", "Zn", "Co", "Zn", "Co", "Zn", "Zn", "Zn", "Zn", "Zn", "Zn", "Zn", "Ge", "Ge", "Ge", "Ge", "Ge", "Ge", "Ge", "Ge", "Ge", "Ge", "Ge", "Ge", "Ge", "Ge", "Ge", "Ge", "Ge", "Ge", "Ge", "Ge", "Ge", "Ge", "Ge", "Ge", "Ge", "Ge", "Ge", "Ge", "Ge", "Ge", "Ge", "Ge", "Ge", "Ge", "Ge", "Ge", "Ge", "Ge", "Ge", "Ge", "Ge", "Ge", "Ge", "Ge", "Ge", "Ge", "Ge", "Ge", "Ge", "Ge", "Ge", "Ge", "Ge", "Ge", "Ge", "Ge", "Ge", "Ge", "Ge", "Ge", "Ge", "Ge", "Ge", "Ge", "Ge", "Ge", "Ge", "Ge", "Ge", "Ge", "Ge", "Ge", "Ge", "Ge", "Ge", "Ge", "Ge", "Ge", "Ge", "Ge", "Ge", "Ge", "Ge", "Ge", "Ge", "Ge", "Ge", "Ge", "Ge", "Ge", "Ge", "Ge", "Ge", "Ge", "Ge", "Ge", "Ge", "Ge", "Ge", "Ge", "Ge", "Ge", "Ge", "Ge", "Ge", "Ge", "Ge", "Ge", "Ge", "Ge", "Ge", "Ge", "Ge", "Ge", "Ge", "Ge", "Ge", "Ge", "Ge", "Ge", "Ge", "Ge", "Ge", "Ge", "Ge", "Ge", "Ge", "Ge", "Ge", "Zn", "Zn", "Zn", "Zn", "Zn", "Zn", "Zn", "Zn", "Zn", "Zn", "Zn", "Zn", "Zn", "Zn", "Zn", "Zn", "Zn", "Zn", "Zn", "Zn", "Co", "Co", "Zn", "Zn", "Zn", "Zn", "Zn", "Zn", "Zn", "Zn", "Zn", "Zn", "Zn", "Zn", "Zn", "Zn", "Zn", "Zn", "Zn", "Zn", "Zn", "Zn", "Zn", "Zn", "Zn", "Zn", "Zn", "Zn", "Zn", "Zn", "Co", "Co", "Zn", "Zn", "Zn", "Zn", "Zn", "Zn", "Zn", "Zn", "Zn", "Zn", "Zn", "Zn", "Zn", "Zn", "Zn", "Zn", "Zn", "Zn", "Zn", "Zn", "Zn", "Zn", "Zn", "Zn", "Zn", "Zn", "Co", "Co", "Zn", "Zn", "Zn", "Zn"], "cartesian_positions_angstrom": [[-15.102, 5.773, -16.755], [-7.116, 2.247, -16.66], [-1.674, 5.719, -16.56], [-8.45, 4.521, -16.498], [-8.572, 0.055, -16.51], [-0.441, 3.548, -16.506], [-0.508, 0.982, -16.499], [-9.741, 2.329, -16.242], [-2.763, 2.354, -16.278], [-10.912, 5.653, -16.053], [-13.126, 4.402, -15.597], [-13.06, 0.114, -15.552], [-5.16, 3.524, -15.43], [-5.128, 1.017, -15.394], [-4.031, 5.73, -15.369], [-14.586, 2.244, -15.31], [-12.287, 2.281, -14.52], [-6.422, 5.744, -14.486], [-9.013, 5.723, -14.463], [-10.524, 0.588, -14.37], [-0.903, 2.276, -14.424], [-10.511, 3.916, -14.194], [-2.044, 0.079, -14.243], [-7.804, 0.968, -14.222], [-7.783, 3.55, -14.211], [-2.011, 4.487, -14.183], [-15.445, 0.114, -14.176], [-15.43, 4.4, -14.182], [-3.363, 2.276, -13.886], [-9.84, 5.785, -12.204], [-14.171, 5.826, -12.145], [-0.156, 2.298, -12.138], [-11.991, 2.343, -12.036], [-5.994, 5.811, -12.002], [-7.979, 2.291, -11.964], [-2.022, 5.795, -11.89], [-3.983, 2.322, -11.568], [-11.987, 6.891, -11.33], [-14.12, 3.457, -11.274], [-9.988, 3.5, -11.12], [-7.966, 6.928, -11.042], [-6.046, 3.526, -11.054], [-0.025, 0.033, -11.052], [-4.025, 6.895, -10.99], [-1.952, 3.509, -10.915], [-12.038, 6.926, -8.773], [-14.046, 3.474, -8.737], [-10.036, 3.472, -8.643], [-8.034, 6.957, -8.595], [-6.033, 3.481, -8.595], [-16.031, 0.014, -8.599], [-4.012, 6.938, -8.552], [-1.969, 3.499, -8.501], [-12.052, 4.636, -7.834], [-14.009, 1.167, -7.828], [-10.063, 1.146, -7.814], [-8.041, 4.636, -7.78], [-15.999, 4.648, -7.774], [-6.028, 1.16, -7.771], [-1.99, 1.156, -7.766], [-4.018, 4.623, -7.755], [-6.02, 1.158, -5.325], [-8.027, 4.634, -5.325], [-2.007, 1.158, -5.325], [-4.013, 4.634, -5.325], [-14.047, 1.158, -5.325], [0.0, 4.634, -5.325], [-10.033, 1.158, -5.325], [-12.04, 4.634, -5.325], [-4.013, 2.317, -4.506], [-6.02, 5.793, -4.506], [0.0, 2.317, -4.506], [-2.007, 5.793, -4.506], [-12.04, 2.317, -4.506], [-14.047, 5.793, -4.506], [-8.027, 2.317, -4.506], [-10.033, 5.793, -4.506], [-4.013, 2.317, -2.048], [-6.02, 5.793, -2.048], [0.0, 2.317, -2.048], [-2.007, 5.793, -2.048], [-12.04, 2.317, -2.048], [-14.047, 5.793, -2.048], [-8.027, 2.317, -2.048], [-10.033, 5.793, -2.048], [-2.007, 3.476, -1.229], [-4.013, 6.951, -1.229], [-14.047, 3.476, -1.229], [0.0, 6.951, -1.229], [-10.033, 3.476, -1.229], [-12.04, 6.951, -1.229], [-6.02, 3.476, -1.229], [-8.027, 6.951, -1.229], [-2.007, 3.476, 1.229], [-4.013, 6.951, 1.229], [-14.047, 3.476, 1.229], [0.0, 6.951, 1.229], [-10.033, 3.476, 1.229], [-12.04, 6.951, 1.229], [-6.02, 3.476, 1.229], [-8.027, 6.951, 1.229], [0.0, 4.634, 2.048], [-2.007, 1.158, 2.048], [-12.04, 4.634, 2.048], [-14.047, 1.158, 2.048], [-8.027, 4.634, 2.048], [-10.033, 1.158, 2.048], [-4.013, 4.634, 2.048], [-6.02, 1.158, 2.048], [0.0, 4.634, 4.506], [-2.007, 1.158, 4.506], [-12.04, 4.634, 4.506], [-14.047, 1.158, 4.506], [-8.027, 4.634, 4.506], [-10.033, 1.158, 4.506], [-4.013, 4.634, 4.506], [-6.02, 1.158, 4.506], [-14.047, 5.793, 5.325], [0.0, 2.317, 5.325], [-10.033, 5.793, 5.325], [-12.04, 2.317, 5.325], [-6.02, 5.793, 5.325], [-8.027, 2.317, 5.325], [-2.007, 5.793, 5.325], [-4.013, 2.317, 5.325], [-6.018, 5.809, 7.777], [-14.063, 5.801, 7.778], [-10.031, 5.77, 7.786], [-4.008, 2.324, 7.789], [-2.002, 5.792, 7.787], [-12.027, 2.324, 7.79], [-8.064, 2.311, 7.79], [-0.032, 2.305, 7.796], [-6.045, 3.478, 8.542], [-14.064, 3.473, 8.544], [-12.037, 6.942, 8.579], [-4.0, 6.955, 8.617], [-8.037, 6.94, 8.617], [-16.064, 6.939, 8.666], [-2.018, 3.495, 8.666], [-10.04, 3.48, 8.711], [-6.052, 3.512, 10.976], [-14.078, 3.488, 10.975], [-12.009, 6.949, 11.033], [-3.982, 0.017, 11.084], [-8.05, 6.942, 11.084], [-2.023, 3.492, 11.154], [-0.038, 6.927, 11.169], [-10.037, 3.478, 11.232], [-6.031, 1.186, 11.845], [-14.021, 1.163, 11.857], [-4.103, 4.637, 11.966], [-12.112, 4.632, 11.959], [-10.035, 1.134, 12.031], [-2.026, 1.186, 12.065], [-7.992, 4.644, 12.08], [-16.011, 4.567, 12.083], [-14.847, 6.284, 14.043], [-6.792, 3.055, 14.054], [-12.225, 6.554, 14.083], [-13.244, 4.252, 14.182], [-5.195, 5.128, 14.198], [-4.178, 2.82, 14.195], [-5.729, 0.656, 14.194], [-13.749, 1.769, 14.196], [-7.841, 5.642, 14.498], [-15.875, 3.65, 14.498], [-9.949, 0.719, 14.493], [-1.94, 1.675, 14.523], [-9.156, 3.065, 15.086], [-1.137, 6.29, 15.11], [-10.342, 5.249, 15.182], [-2.292, 4.108, 15.243], [-11.587, 2.789, 15.482], [-3.554, 6.593, 15.515], [-7.61, 1.285, 15.837], [-15.614, 1.101, 15.836], [-6.047, 6.334, 16.3], [-14.074, 3.024, 16.305], [-15.229, 5.326, 16.486], [-7.184, 4.011, 16.482], [-12.923, 0.75, 16.408], [-12.649, 5.007, 16.57], [-4.943, 1.651, 16.445], [-4.61, 4.356, 16.593], [-8.482, 6.246, 17.102], [-0.46, 3.083, 17.118], [-10.954, 6.47, 17.614], [-2.932, 2.863, 17.626], [-10.026, 4.156, 17.561], [-1.768, 0.717, 17.428], [-9.83, 1.675, 17.376], [-1.979, 5.185, 17.611], [-4.161, 6.637, 18.09], [-12.208, 2.73, 18.077], [-6.398, 5.202, 18.579], [-14.676, 1.644, 18.351], [-6.645, 0.738, 18.368], [-14.451, 4.129, 18.589], [-13.429, 6.447, 18.598], [-5.405, 2.892, 18.631], [-15.987, 6.372, 18.821], [-7.967, 2.96, 18.763], [-11.559, 0.757, 19.787], [-3.643, 4.357, 19.644], [-11.664, 4.999, 19.649], [-3.522, 1.658, 19.829], [-2.286, 6.428, 19.819], [-10.312, 2.924, 19.78], [-9.053, 5.07, 19.765], [-0.96, 1.584, 19.781], [-9.002, 0.816, 19.719], [-1.031, 4.268, 19.839], [-4.666, 6.457, 20.719], [-12.686, 2.899, 20.709], [-7.209, 6.409, 20.788], [-15.23, 2.939, 20.894], [-6.08, 4.201, 20.934], [-14.222, 0.708, 20.829], [-6.133, 1.683, 20.893], [-14.175, 5.156, 20.893], [-0.409, 6.376, 21.478], [-8.389, 2.987, 21.404], [-2.704, 5.144, 21.968], [-10.634, 1.7, 21.997], [-2.648, 0.684, 22.049], [-10.704, 4.193, 21.96], [-9.633, 6.409, 21.901], [-1.576, 2.931, 21.999], [-12.189, 6.417, 22.046], [-4.126, 2.918, 22.191], [-7.813, 0.82, 22.952], [-15.818, 4.273, 23.134], [-7.764, 5.106, 23.016], [-15.84, 1.552, 23.076], [-14.52, 6.407, 23.051], [-6.479, 2.944, 23.087], [-5.155, 5.096, 23.265], [-13.304, 1.643, 23.1], [-5.23, 0.727, 23.208], [-13.258, 4.276, 23.185]]}, "structure_relaxed_in_r2scan": {"lattice_angstrom": [[0.0, 6.951, 0.0], [-16.053, 0.0, 0.0], [6.277, -2.806, 40.916]], "species": ["Zn", "Zn", "Zn", "Zn", "Zn", "Zn", "Zn", "Zn", "Zn", "Zn", "Zn", "Zn", "Zn", "Zn", "Zn", "Zn", "Zn", "Zn", "Co", "Zn", "Co", "Zn", "Zn", "Zn", "Zn", "Zn", "Zn", "Zn", "Ge", "Ge", "Ge", "Ge", "Ge", "Ge", "Ge", "Ge", "Ge", "Ge", "Ge", "Ge", "Ge", "Ge", "Ge", "Ge", "Ge", "Ge", "Ge", "Ge", "Ge", "Ge", "Ge", "Ge", "Ge", "Ge", "Ge", "Ge", "Ge", "Ge", "Ge", "Ge", "Ge", "Ge", "Ge", "Ge", "Ge", "Ge", "Ge", "Ge", "Ge", "Ge", "Ge", "Ge", "Ge", "Ge", "Ge", "Ge", "Ge", "Ge", "Ge", "Ge", "Ge", "Ge", "Ge", "Ge", "Ge", "Ge", "Ge", "Ge", "Ge", "Ge", "Ge", "Ge", "Ge", "Ge", "Ge", "Ge", "Ge", "Ge", "Ge", "Ge", "Ge", "Ge", "Ge", "Ge", "Ge", "Ge", "Ge", "Ge", "Ge", "Ge", "Ge", "Ge", "Ge", "Ge", "Ge", "Ge", "Ge", "Ge", "Ge", "Ge", "Ge", "Ge", "Ge", "Ge", "Ge", "Ge", "Ge", "Ge", "Ge", "Ge", "Ge", "Ge", "Ge", "Ge", "Ge", "Ge", "Ge", "Ge", "Ge", "Ge", "Ge", "Ge", "Ge", "Ge", "Ge", "Ge", "Ge", "Ge", "Ge", "Ge", "Ge", "Ge", "Ge", "Ge", "Ge", "Ge", "Ge", "Zn", "Zn", "Zn", "Zn", "Zn", "Zn", "Zn", "Zn", "Zn", "Zn", "Zn", "Zn", "Zn", "Zn", "Zn", "Zn", "Zn", "Zn", "Zn", "Zn", "Co", "Co", "Zn", "Zn", "Zn", "Zn", "Zn", "Zn", "Zn", "Zn", "Zn", "Zn", "Zn", "Zn", "Zn", "Zn", "Zn", "Zn", "Zn", "Zn", "Zn", "Zn", "Zn", "Zn", "Zn", "Zn", "Zn", "Zn", "Zn", "Zn", "Co", "Co", "Zn", "Zn", "Zn", "Zn", "Zn", "Zn", "Zn", "Zn", "Zn", "Zn", "Zn", "Zn", "Zn", "Zn", "Zn", "Zn", "Zn", "Zn", "Zn", "Zn", "Zn", "Zn", "Zn", "Zn", "Zn", "Zn", "Co", "Co", "Zn", "Zn", "Zn", "Zn"], "cartesian_positions_angstrom": [[-15.06, 5.798, -16.722], [-7.074, 2.22, -16.658], [-1.682, 5.707, -16.505], [-8.31, 4.552, -16.463], [-8.59, 0.087, -16.497], [-0.428, 3.564, -16.488], [-0.54, 0.968, -16.496], [-9.747, 2.415, -16.203], [-2.769, 2.394, -16.259], [-10.895, 5.577, -16.083], [-13.129, 4.362, -15.637], [-13.021, 0.126, -15.573], [-5.181, 3.532, -15.411], [-5.131, 1.016, -15.34], [-4.048, 5.73, -15.387], [-14.593, 2.23, -15.367], [-12.311, 2.271, -14.452], [-6.405, 5.722, -14.417], [-9.05, 5.707, -14.464], [-10.508, 0.593, -14.452], [-0.875, 2.272, -14.401], [-10.519, 3.895, -14.119], [-2.014, 0.061, -14.195], [-7.818, 0.923, -14.157], [-7.796, 3.543, -14.17], [-1.984, 4.482, -14.155], [-15.414, 0.127, -14.181], [-15.404, 4.362, -14.146], [-3.322, 2.24, -13.86], [-9.856, 5.802, -12.197], [-14.194, 5.842, -12.112], [-0.173, 2.299, -12.119], [-12.01, 2.38, -11.981], [-6.007, 5.834, -11.959], [-7.997, 2.311, -11.918], [-2.026, 5.806, -11.854], [-3.985, 2.347, -11.55], [-11.994, 6.907, -11.322], [-14.15, 3.458, -11.242], [-9.998, 3.523, -11.082], [-7.995, 6.935, -11.026], [-6.046, 3.539, -11.042], [-0.046, 0.046, -11.025], [-4.035, 6.911, -10.986], [-1.95, 3.513, -10.897], [-12.048, 6.932, -8.76], [-14.058, 3.486, -8.709], [-10.038, 3.484, -8.611], [-8.039, 6.97, -8.577], [-6.036, 3.487, -8.583], [-16.046, 0.021, -8.572], [-4.019, 6.944, -8.544], [-1.981, 3.506, -8.483], [-12.06, 4.64, -7.83], [-14.017, 1.168, -7.83], [-10.069, 1.15, -7.814], [-8.039, 4.641, -7.776], [-16.015, 4.65, -7.767], [-6.029, 1.164, -7.772], [-2.007, 1.159, -7.763], [-4.025, 4.628, -7.757], [-6.02, 1.158, -5.325], [-8.027, 4.634, -5.325], [-2.007, 1.158, -5.325], [-4.013, 4.634, -5.325], [-14.047, 1.158, -5.325], [0.0, 4.634, -5.325], [-10.033, 1.158, -5.325], [-12.04, 4.634, -5.325], [-4.013, 2.317, -4.506], [-6.02, 5.793, -4.506], [0.0, 2.317, -4.506], [-2.007, 5.793, -4.506], [-12.04, 2.317, -4.506], [-14.047, 5.793, -4.506], [-8.027, 2.317, -4.506], [-10.033, 5.793, -4.506], [-4.013, 2.317, -2.048], [-6.02, 5.793, -2.048], [0.0, 2.317, -2.048], [-2.007, 5.793, -2.048], [-12.04, 2.317, -2.048], [-14.047, 5.793, -2.048], [-8.027, 2.317, -2.048], [-10.033, 5.793, -2.048], [-2.007, 3.476, -1.229], [-4.013, 6.951, -1.229], [-14.047, 3.476, -1.229], [0.0, 6.951, -1.229], [-10.033, 3.476, -1.229], [-12.04, 6.951, -1.229], [-6.02, 3.476, -1.229], [-8.027, 6.951, -1.229], [-2.007, 3.476, 1.229], [-4.013, 6.951, 1.229], [-14.047, 3.476, 1.229], [0.0, 6.951, 1.229], [-10.033, 3.476, 1.229], [-12.04, 6.951, 1.229], [-6.02, 3.476, 1.229], [-8.027, 6.951, 1.229], [0.0, 4.634, 2.048], [-2.007, 1.158, 2.048], [-12.04, 4.634, 2.048], [-14.047, 1.158, 2.048], [-8.027, 4.634, 2.048], [-10.033, 1.158, 2.048], [-4.013, 4.634, 2.048], [-6.02, 1.158, 2.048], [0.0, 4.634, 4.506], [-2.007, 1.158, 4.506], [-12.04, 4.634, 4.506], [-14.047, 1.158, 4.506], [-8.027, 4.634, 4.506], [-10.033, 1.158, 4.506], [-4.013, 4.634, 4.506], [-6.02, 1.158, 4.506], [-14.047, 5.793, 5.325], [0.0, 2.317, 5.325], [-10.033, 5.793, 5.325], [-12.04, 2.317, 5.325], [-6.02, 5.793, 5.325], [-8.027, 2.317, 5.325], [-2.007, 5.793, 5.325], [-4.013, 2.317, 5.325], [-6.02, 5.8, 7.775], [-14.057, 5.797, 7.766], [-10.032, 5.772, 7.783], [-4.015, 2.315, 7.787], [-2.004, 5.788, 7.78], [-12.028, 2.322, 7.79], [-8.068, 2.312, 7.788], [-0.038, 2.301, 7.792], [-6.048, 3.465, 8.535], [-14.068, 3.464, 8.517], [-12.039, 6.934, 8.559], [-4.003, 6.94, 8.595], [-8.034, 6.936, 8.592], [-16.058, 6.925, 8.629], [-2.028, 3.487, 8.64], [-10.044, 3.481, 8.694], [-6.052, 3.499, 10.97], [-14.094, 3.48, 10.942], [-12.027, 6.93, 11.007], [-3.987, 0.0, 11.057], [-8.056, 6.947, 11.054], [-2.047, 3.461, 11.122], [-0.026, 6.903, 11.114], [-10.042, 3.469, 11.209], [-6.032, 1.167, 11.805], [-14.03, 1.156, 11.804], [-4.102, 4.621, 11.946], [-12.135, 4.609, 11.917], [-10.05, 1.116, 11.97], [-2.013, 1.139, 11.984], [-7.998, 4.641, 12.037], [-16.037, 4.54, 12.014], [-14.819, 6.31, 13.987], [-6.775, 3.029, 13.972], [-12.177, 6.592, 14.112], [-13.184, 4.284, 14.196], [-5.138, 5.094, 14.227], [-4.15, 2.783, 14.257], [-5.686, 0.626, 14.165], [-13.73, 1.792, 14.146], [-7.831, 5.586, 14.498], [-15.876, 3.746, 14.473], [-9.869, 0.692, 14.391], [-1.871, 1.679, 14.382], [-9.126, 3.058, 15.048], [-1.111, 6.276, 15.044], [-10.337, 5.217, 15.177], [-2.278, 4.109, 15.252], [-11.552, 2.74, 15.458], [-3.527, 6.638, 15.536], [-7.643, 1.206, 15.749], [-15.68, 1.209, 15.712], [-6.031, 6.315, 16.265], [-14.052, 3.035, 16.252], [-15.162, 5.387, 16.47], [-7.106, 3.931, 16.468], [-13.004, 0.725, 16.368], [-12.583, 4.964, 16.609], [-5.032, 1.67, 16.436], [-4.542, 4.39, 16.651], [-8.465, 6.155, 17.096], [-0.427, 3.172, 17.145], [-10.948, 6.511, 17.648], [-2.913, 2.808, 17.688], [-10.069, 4.141, 17.611], [-1.664, 0.714, 17.4], [-9.745, 1.669, 17.391], [-2.031, 5.202, 17.654], [-4.149, 6.741, 18.108], [-12.191, 2.627, 18.066], [-6.364, 5.224, 18.583], [-14.751, 1.61, 18.252], [-6.734, 0.75, 18.309], [-14.394, 4.109, 18.587], [-13.426, 6.468, 18.583], [-5.41, 2.867, 18.623], [-16.002, 6.312, 18.85], [-7.985, 3.005, 18.827], [-11.558, 0.731, 19.852], [-3.705, 4.398, 19.614], [-11.719, 4.957, 19.612], [-3.508, 1.689, 19.919], [-2.297, 6.438, 19.876], [-10.324, 2.921, 19.846], [-9.104, 5.103, 19.792], [-0.952, 1.562, 19.804], [-9.015, 0.829, 19.76], [-1.084, 4.232, 19.865], [-4.673, 6.476, 20.747], [-12.708, 2.879, 20.693], [-7.232, 6.417, 20.821], [-15.256, 2.94, 20.937], [-6.084, 4.216, 20.982], [-14.218, 0.712, 20.88], [-6.156, 1.7, 20.928], [-14.157, 5.142, 20.947], [-0.405, 6.335, 21.523], [-8.417, 3.028, 21.493], [-2.724, 5.124, 21.974], [-10.659, 1.705, 22.07], [-2.644, 0.672, 22.144], [-10.765, 4.202, 21.993], [-9.615, 6.398, 21.959], [-1.538, 2.931, 22.073], [-12.204, 6.42, 22.117], [-4.125, 2.919, 22.227], [-7.837, 0.849, 22.995], [-15.756, 4.242, 23.248], [-7.708, 5.137, 23.09], [-15.806, 1.524, 23.112], [-14.517, 6.397, 23.117], [-6.466, 2.952, 23.142], [-5.098, 5.082, 23.329], [-13.282, 1.656, 23.164], [-5.245, 0.718, 23.212], [-13.214, 4.297, 23.285]]}}], "notes_on_the_results": {"notes": ["at hole barriers under 0.02 eV the Fermi level is inside r²SCAN's own valence band, whose holes may hold the barrier up"]}, "run_times": ["structure search with the learned potential PET-MAD (241 atoms): 1,342 s on 16 vCPUs (AMD EPYC).", "r²SCAN relaxation in our DFT code (241 atoms): 375 s on 60 vCPUs (AMD EPYC).", "r²SCAN single point in our DFT code (241 atoms): 818 s on 60 vCPUs (AMD EPYC)."]}